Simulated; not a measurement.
{"formula": "Ti2CoIr9", "space_group": "P4/mmm", "property": "magnetocrystalline anisotropy and orbital moments", "method": {"name": "r²SCAN with spin–orbit coupling, in the projected form, by second variation, summed by tetrahedra", "program": "dft", "known_error": "On 20 ferromagnetic metals in our tests, given their measured structures and orders, it had the measured easy direction for 16 and the anisotropy constant within a factor of two for 10, but another order can reverse its sign. r²SCAN has no unique form for spins that can tilt. On 60 random magnets with small cells, in the DFT code but with smearing, older PAW data and coarser k-meshes, the spin–orbit part in its multicollinear form, which we trust less, differed from the projected form's by a median of 21%, and had the other sign for 6. In the projected form, second variation came within 10% of self-consistent runs for 56 of the 58 of those that had both."}, "notes": ["In the calculated order, spins are opposed in all of the Co–Co pairs at 3.83 Å and in none at 5.42 Å. The real crystal's pattern can be another.", "With so heavy an element, second variation can be a third off a self-consistent result.", "The anisotropy is for 0 K, and includes the dipolar energy. We haven't tested the orbital moments against measurements.", "The remaining notes are on the crystal's structure and ground state.", "r²SCAN puts the magnetic metals Cr, Fe and Co too low in energy beside many of their compounds, so one that has been made can seem unstable, most of all where that element is among its competing phases.", "r²SCAN can give a metal moments that are too large, or that the real one lacks, and can choose the wrong order."], "structure": {"cell": {"a": 3.83, "c": 11.492}, "sites": [["Ti", "2g", 0, 0, 0.3319], ["Co", "1a", 0, 0, 0], ["Ir", "1c", 0.5, 0.5, 0], ["Ir", "2e", 0, 0.5, 0.5], ["Ir", "2h", 0.5, 0.5, 0.3322], ["Ir", "4i", 0, 0.5, 0.1632]], "relaxed_in": "r²SCAN", "starting_structure": "a calculated one from the Alexandria database"}, "values": {"anisotropy_constant_MJ_per_m3": 3.15, "anisotropy_energy_meV_per_magnetic_atom": 3.3, "easy_axis": "c", "direction_is_clear_of_the_k_point_error": true, "orbital_moments_μB": {"spins along c": {"Ti": -0.012, "Co": 0.082}, "spins along a": {"Ti": -0.002, "Co": 0.088}}}, "ground_state": {"method": "r²SCAN", "program": "dft", "energy_above_hull_meV_per_atom": 27, "magnetic_order": "antiferromagnetic"}, "notes_on_the_results": {"notes": ["Spin–orbit coupling is added to the collinear state by second variation. In r²SCAN the spin moments within atomic spheres are Co ±2.16 μB.", "The easy axis is c. Spins at right angles to it, along a, cost 3.32 meV per magnetic atom more, so K = 3.15 MJ/m³, to within about 0.13 from the k-points and how they are summed.", "In meV per magnetic atom, the energy along a less that along c is made of +3.14 from spin–orbit coupling in second variation with smearing, +0.18 from removing the smearing and +0.01 from the dipolar fields between the atoms (without a sample's shape). Half the change in each element's spin–orbit energy is Ti −0.01, Co +0.02, Ir +3.32. That splits what two elements cause together equally between them, and would add up to the first part if second order were exact.", "Orbital moments are means over a site's atoms, projected on orthogonalised (Löwdin) atomic orbitals, in second variation, and positive where parallel to the atom's spin.", "The dipolar part is summed over the spin density of the run without spin–orbit coupling. It leaves out each atom's field on itself, taking an atom to be all the points that lie nearest to it.", "In its projected form, r²SCAN sees the spin density only along the direction that is being tested, so a tilt of the spins away from that direction has no exchange field.", "The finest k-mesh has 1,176 points. The directions' energies are summed on it by tetrahedra, which have no smearing but converge more slowly with the k-mesh. The density, the spin and orbital moments and the elements' shares have a Gaussian smearing of 0.1 eV. The PAW data and the cutoff, of 627 eV, are the defaults of the DFT code."]}, "run_times": {"this_property": ["r²SCAN single point (24 atoms, 147 k-points, spin-polarised): 42 s on 8 vCPUs (Intel Xeon).", "NumPy and SciPy, dipolar sum over the spin density: 12 s on 8 vCPUs (Intel Xeon).", "r²SCAN single point with force-theorem magnetic anisotropy, continued from the converged state (24 atoms, 147 k-points, 1,176-point k-mesh for the non-self-consistent bands, spin-polarised): 7.0 min on 8 vCPUs (Intel Xeon).", "Together these used 64 vCPU-minutes."]}}